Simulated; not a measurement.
{"what": "the O 1s and W 4f XPS lines at a defect", "defect": "interstitial O", "place": "1.2 Å from the electrode's outer plane at interface 1", "stack": "amorphous SiO₂ between W(110) electrodes with 1.8 more O per nm²", "series": ["XPS lines: Interstitial O, in a stack of amorphous SiO₂ between W(110) electrodes with 1.8 more O per nm², by its depth", "XPS lines: Interstitial O at the interface, for amorphous SiO₂ between electrodes, by the electrode"], "model": "The clean cell has 210 atoms and an area of 114 Å², with sides of 10.4 and 11.0 Å. It repeats the electrode and the oxide with no vacuum, so it's a shorted capacitor with two interfaces, whose outer planes of metal are 19.6 Å apart. The electrode is 5 atomic planes of bcc W(110). It has r²SCAN's lattice. The oxide has 2 O atoms beyond its formula for each interface. The learned potential PET-MAD melted the oxide and cooled it over 19 ps to its bulk's density, with springs that kept the electrode whole, the silica fully bonded and the layers from mixing. r²SCAN took the lowest of 2 such stacks, tried 28 local disturbances on it (none of the last round lowered it by over 0.06 eV), and relaxed its atoms and period. It is one model, and a real interface has many structures. A barrier comes from a straight line through the oxide's inner potentials, extended towards the metal, though in a glass they can bend. ", "method": "XPS binding energies by ΔSCF in VASP 6.6.1, with plane waves to 420 eV and PAW potentials, in the meta-GGA r²SCAN, the meta-GGA LAK and the GGA PBEsol, each self-consistent. A binding energy is the total energy with one core electron taken from one atom, less the ground state's, with the atoms held. The valence electrons relax about the hole. The hole is spherical and has no spin, and the other core electrons are frozen, so there are no multiplets, spin–orbit splittings, satellites or widths. The structures were relaxed beforehand in our DFT code's r²SCAN. The runs have the one k-point (¼, ¼, 0), 0.2 eV of Gaussian smearing and no spin. The electron goes to the Fermi level, so the cell stays neutral. The hole's periodic images are removed by this study's own model of a Gaussian charge between grounded plates, with the oxide's calculated optical permittivity. The metal's electrons screen the hole, partly on its own atom, whose gain is counted in the bands within about 1 eV of the Fermi level. Holes are made only in the metal and within about 5.5 Å of it, since in so small a cell a further one and its images can pull the oxide's conduction band down to the Fermi level. The defect has the lowest form that a search found near its site, from starts that were built by rule or proposed by learned potentials. It's named as it was built, and its bonds show what it became. Only a few of the added and near atoms have a hole. Most near ones were picked for a bond to an added atom or for the largest change of their potential in our DFT code, so they aren't typical. The Fermi level sets its charge. Its own images are removed by that model too, with the static permittivity and a charge that is fitted to the far atoms' levels. The PAW files are O, Si_GW and W_sv_GW. Where mixing didn't settle, a run went on by direct minimisation, and any error from FEXCP is that first try's.", "known_errors": "Against measurements, this study's HSE06 values (r²SCAN's at metals) were off on average by 0.32 eV (28.4%) in 55 shifts of atoms at interfaces or defects (with the right sign in 50 of the 51 of 0.3 eV or more), 0.33 eV (12.1%) in 16 shifts between layers (with the right sign in 16 of the 16 of 0.3 eV or more) and 0.42 eV (42% of a typical shift of 1 eV) in 38 lines counted from another element's or from a metal's Fermi level. Our marks are 25% with nine right signs in ten for each of the first two groups, and 0.5 eV for the third. By those, the first misses. Without GeO₂'s values, whose miss led us to change Ge's PAW file, the first group was 0.29 eV (26.6%) off, and the first misses. 49 more measured values have no calculated one. A measured peak's assignment to a bonding is itself often inferred, and some were measured on another shell, as Ga's and Ge's 3d. Of the shifts in the first two groups, O's 12 were 0.50 eV (32.1%) off; W's 3 were 0.08 eV (22%) off, too small. As a test of the frozen core, HSE06's shifts between gas molecules were set against all-electron ΔSCF in PySCF: O 1s was, on average over 15 shifts, 0.02 eV (1%) off; W 4f was, in one shift, 0.20 eV (5%) too large. The oxide's binding energies include this model's interface dipole, and are probably too high: against 18 measurements, such stacks' barriers for electrons in our DFT code's HSE06 were 0.8 eV off on average (25%) with oxidised interfaces and 1.3 eV (42%) with stoichiometric ones, mostly too low. In r²SCAN, in two stacks on Ru, a 4 × 4 mesh of k-points lowered the metal's line by 0.12 to 0.13 eV, which can be most of a metal atom's shift, and six of the oxide's by up to 0.06 eV (6% of a shift of 1 eV). In four stacks, twice the area moved eight of the oxide's lines by −0.07 to +0.12 eV. It raised most those whose hole draws part of an electron into the oxide, as happens where the barrier is low. ", "conventions": "A shift is positive where the binding energy is higher, and counts from a layer's mean line in the clean stack: O 1s from that of the amorphous SiO₂ and W 4f from that of the electrode. A mean line is that of the layer's regular inner atoms, with their mean initial state and the mean screening of up to three of them. In the oxide they are those 3 to 5.5 Å from the metal, which screens them more than it would a thick film, and so unevenly that this zero is uncertain by a few tenths of an eV. A shift's initial-state part is that of the core's Kohn–Sham level in the ground state, and its final-state part is the rest, which comes from how the hole is screened. Each binding energy is calculated as a difference from the same line in a gas, and put on an absolute scale by the measured O 1s at 539.9 eV in H₂O (as given in Huang, J. Chem. Theory Comput., 20, 7990, 2024) and W 4f₇/₂ at 37.92 eV in W(CO)₆ (as given in Chen, Lawrence Berkeley Laboratory preprint LBL-11443, 1980). A shift uses no measured value. Bader charges are our DFT code's, in r²SCAN, without the hole. Atoms keep their numbers in the clean stack. A depth counts from the plane that divides two layers, which an interface's own atoms can lie on either side of. Added atoms follow the last. A change is an atom's binding energy with the defect, less its own in the clean stack. Places in Å count from the defect's centre, with z across the layers.", "mean_lines_of_the_clean_stack": [{"line": "W 4f", "layer": "electrode", "inner_atoms": 16, "of_which_a_hole_counts_in_the_mean": 1, "shift_eV": "the zero", "W 4f₇/₂ binding energy from the Fermi level, eV": {"r²SCAN": 31.11, "LAK": 31.18, "PBEsol": 31.15}, "standard_deviation_of_their_initial_state_shifts_in_PBEsol_eV": 0.02}, {"line": "O 1s", "layer": "amorphous SiO₂", "inner_atoms": 26, "of_which_a_hole_counts_in_the_mean": 3, "shift_eV": "the zero", "O 1s binding energy from the Fermi level, eV": {"r²SCAN": 532.63, "LAK": 532.67, "PBEsol": 532.64}, "standard_deviation_of_their_initial_state_shifts_in_PBEsol_eV": 0.15, "part of the line that is screening by the other layers, in the continuum model, eV": -0.63}], "the_same_atoms_in_the_clean_stack": [{"atom": "W74", "place": "in the electrode's outer plane at interface 1", "bonds_angstrom": {"O120": 2.181, "W57": 2.672, "W75": 2.69, "W73": 2.714, "W62": 2.732, "W78": 2.74, "W70": 2.771, "W58": 3.119, "W61": 3.13, "W79": 3.183, "W69": 3.208}, "bader_charge": 0.28, "W 4f shift, eV": {"r²SCAN": -0.03, "LAK": -0.06, "PBEsol": -0.03}, "parts_of_PBEsol's_shift_eV": {"initial_state": 0.13, "final_state": -0.16}, "W 4f₇/₂ binding energy from the Fermi level, eV": {"r²SCAN": 31.07, "LAK": 31.12, "PBEsol": 31.12}}, {"atom": "O146", "place": "1.4 Å outside the electrode's outer plane at interface 1", "bonds_angstrom": {"Si107": 1.658, "W79": 2.135, "W78": 2.253, "W80": 2.309}, "bader_charge": -1.49, "O 1s shift, eV": {"r²SCAN": -0.56, "LAK": -0.65, "PBEsol": -0.41}, "parts_of_PBEsol's_shift_eV": {"initial_state": 1.17, "final_state": -1.58}, "O 1s binding energy from the Fermi level, eV": {"r²SCAN": 532.06, "LAK": 532.02, "PBEsol": 532.23}}], "with_the_defect": [{"place": "1.2 Å outside the electrode's outer plane at interface 1", "new_bonds_angstrom": {"W74–O211": 2.1, "W75–O211": 1.99, "W79–O211": 2.14}, "atoms_with_a_hole": [{"atom": "O211", "which": "added", "place": "1.2 Å outside the electrode's outer plane at interface 1", "bonds_angstrom": {"W75": 1.992, "W74": 2.096, "W79": 2.135}, "bond_angles_degrees": [85, 87, 98], "bader_charge": -1.17, "O 1s shift, eV": {"r²SCAN": -2.19, "LAK": -2.34, "PBEsol": -1.93}, "parts_of_PBEsol's_shift_eV": {"initial_state": 0.36, "final_state": -2.29}, "O 1s binding energy from the Fermi level, eV": {"r²SCAN": 530.43, "LAK": 530.33, "PBEsol": 530.71}}, {"atom": "W74", "which": "bonded to the added O", "place": "in the electrode's outer plane at interface 1", "bonds_angstrom": {"O211": 2.096, "O120": 2.177, "W73": 2.663, "W57": 2.73, "W62": 2.745, "W78": 2.778, "W70": 2.813, "W61": 3.118, "W58": 3.173, "W69": 3.208}, "bader_charge": 0.63, "W 4f shift, eV": {"r²SCAN": 0.34, "LAK": 0.34, "PBEsol": 0.31}, "parts_of_PBEsol's_shift_eV": {"initial_state": 0.49, "final_state": -0.18}, "W 4f₇/₂ binding energy from the Fermi level, eV": {"r²SCAN": 31.45, "LAK": 31.52, "PBEsol": 31.47}, "change_eV": {"r²SCAN": 0.38, "LAK": 0.4, "PBEsol": 0.34}, "parts_of_PBEsol's_change_eV": {"initial_state": 0.36, "final_state": -0.02}}, {"atom": "O146", "which": "2.8 Å from the defect's centre", "place": "1.5 Å outside the electrode's outer plane at interface 1", "bonds_angstrom": {"Si107": 1.655, "W79": 2.116, "W78": 2.25, "W80": 2.342}, "bader_charge": -1.48, "O 1s shift, eV": {"r²SCAN": -0.69, "LAK": -0.78, "PBEsol": -0.53}, "parts_of_PBEsol's_shift_eV": {"initial_state": 1.02, "final_state": -1.55}, "O 1s binding energy from the Fermi level, eV": {"r²SCAN": 531.94, "LAK": 531.89, "PBEsol": 532.11}, "change_eV": {"r²SCAN": -0.13, "LAK": -0.13, "PBEsol": -0.12}, "parts_of_PBEsol's_change_eV": {"initial_state": -0.14, "final_state": 0.02}}], "near_atoms_angstrom": {"O211": [0.0, 0.0, 0.0], "W75": [-1.0, 1.14, -1.3], "W74": [1.7, 0.39, -1.16], "W79": [-0.76, -1.64, -1.14], "O146": [0.31, -2.78, 0.28], "O95": [-2.31, -1.76, 0.4], "O108": [-0.65, -1.55, 2.44], "O120": [3.0, 0.42, 0.58], "Si107": [0.59, -2.41, 1.87], "Si197": [-2.15, -1.24, 1.96], "O92": [-2.45, 0.35, 2.04], "O83": [1.96, -1.6, 1.99], "W78": [1.87, -2.38, -1.29], "O138": [1.22, 2.97, 0.98], "W62": [0.48, -0.59, -3.41], "W70": [1.45, 3.18, -0.95], "W72": [-3.38, -0.9, -1.24]}, "PBEsol's initial-state changes of the near atoms' lines, with no hole, eV": {"W75 4f": 0.13, "W74 4f": 0.36, "W79 4f": 0.27, "O146 1s": -0.14, "O95 1s": -0.17, "O108 1s": -0.1, "O120 1s": -0.09, "Si107 2p": -0.11, "Si197 2p": -0.09, "O92 1s": -0.08, "O83 1s": -0.08, "W78 4f": -0.08, "O138 1s": -0.1, "W62 4f": 0.01, "W70 4f": -0.09, "W72 4f": -0.01}}], "agreement_of_the_functionals_on_the_changes": {"margin": 0.1, "all methods": {"on_each_atom's_sign": {"agree": 2, "disagree": 0}, "on_each_pair's_order": {"agree": 1, "disagree": 0}}, "LAK against r²SCAN": {"on_each_atom's_sign": {"agree": 2, "disagree": 0}, "on_each_pair's_order": {"agree": 1, "disagree": 0}, "mean_difference": 0.01, "mean_absolute_difference_as_percent_of_the_mean_size": 3.9, "mean_absolute_difference_in_changes_between_atoms_as_percent_of_their_mean_size": 3.9}, "PBEsol against r²SCAN": {"on_each_atom's_sign": {"agree": 2, "disagree": 0}, "on_each_pair's_order": {"agree": 1, "disagree": 0}, "mean_difference": -0.015, "mean_absolute_difference_as_percent_of_the_mean_size": 9.8, "mean_absolute_difference_in_changes_between_atoms_as_percent_of_their_mean_size": 9.8}}, "median minutes for one hole on 32 CPUs, with each functional starting from the last one's orbitals": {"PBEsol": 11.9, "r²SCAN": 9.9, "LAK": 7.9}, "run_times": ["single points of the ground state in VASP, in PBEsol, then r²SCAN, then LAK, 2 runs (210 to 211 atoms): 1,596 to 2,732 s each on 32 vCPUs (AMD EPYC, Intel Xeon).", "single points with a core hole in VASP, in PBEsol, then r²SCAN, then LAK, 9 runs (210 to 211 atoms): 1,171 to 3,278 s each on 32 vCPUs (AMD EPYC, Intel Xeon)."]}